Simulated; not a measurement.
{"formula": "ScAu8Zn2", "space_group": "C2/m", "property": "Bader charges", "method": {"name": "r²SCAN, with Bader's analysis of the density", "program": "our DFT code", "known_error": "In our tests on over 100 crystals, our DFT code's and VASP's mean charges of an element differed by 0.01 e in the median, and by about 0.3 e at most, in perchlorates, where our DFT code's match a calculation with all the electrons."}, "notes": ["Sites are numbered by element in the order of the structure's list, and are given only where an element's atoms differ by 0.05 e or more.", "A Bader charge is not an oxidation state: in a salt it's usually smaller, and in an alloy it also counts how the atoms share the space.", "Our own script averages the atoms' charges, and gives any maximum of the density on a bond between two like atoms of a non-metal or metalloid to those atoms.", "Electrons between the atoms, as in an electride, count as an atom's unless the density has a maximum there.", "The values leave out spin–orbit coupling."], "values": {"mean_charges_e": {"Sc": 1.72, "Au": -0.38, "Zn": 0.66}, "charges_of_unlike_sites_e": {"Au1": -0.37, "Au2": -0.34, "Au3": -0.45, "Au4": -0.36}, "mean_basin_volumes_Å3": {"Sc": 10.1, "Au": 19.3, "Zn": 11.4}}, "structure": {"cell": {"a": 14.612, "b": 4.031, "c": 6.726, "beta": 108.98}, "sites": [["Sc", "2a", 0, 0, 0], ["Au", "4i", 0.1067, 0, 0.4609], ["Au", "4i", 0.178, 0, 0.9167], ["Au", "4i", 0.3538, 0, 0.7942], ["Au", "4i", 0.4594, 0, 0.2718], ["Zn", "4i", 0.2802, 0, 0.3411]], "relaxed_in": "r²SCAN", "starting_structure": "a calculated one from the Alexandria database"}, "ground_state": {"method": "r²SCAN", "program": "our DFT code", "energy_above_hull_meV_per_atom": 17, "magnetic_order": "none"}, "run_times": {"this_property": ["Our DFT code, r²SCAN single point with Bader charges (11 atoms, 512 k-points): 20 s on 16 vCPUs (AMD EPYC)."]}}